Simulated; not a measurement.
{"formula": "Fe3Sn2Ge", "space_group": "P6/mmm", "property": "Mössbauer parameters", "of": {"nucleus": "119Sn"}, "method": {"name": "r²SCAN", "program": "dft", "known_error": "In our tests its isomer shifts missed 27 measured ones by 0.12 mm/s on average, and its splittings were typically a quarter off, and too large for tin(II)."}, "notes": ["The parameters are for atoms at rest. Velocities are for the γ ray of 23.87 keV. The splitting has the sign of eQVzz, for the excited level's tabulated quadrupole moment Q of −132 mb (Stone, IAEA, INDC(NDS)-0833, 2021).", "The hyperfine field rests on the calculated magnetic order, leaves out its orbital and dipolar parts, and isn't given as a value. At Sb in Pd₂MnSb it was 15% too large (Phys. Rev. C 13, OSTI 7362589).", "The isomer shift is against CaSnO₃ or SnO₂, from the density at the nucleus by a straight line that is fitted to the measured shifts of 27 sites. How well it ranks similar crystals hasn't been tested.", "Spin–orbit coupling is left out, which can move the gradients at and beside Sn. In our tests it moved some heavy elements' by next to nothing, and Bi's in Bi₂Se₃ by over half.", "The gradients are those of the magnetic state, whose order, uneven filling of the orbitals or slight distortion can give a site a gradient or an asymmetry that the structure's symmetry forbids.", "The remaining notes are on the crystal's structure and ground state.", "r²SCAN puts the magnetic metals Cr, Fe and Co too low in energy beside many of their compounds, so one that has been made can seem unstable, most of all where that element is among its competing phases. r²SCAN puts grey tin, the reference for Sn, about 0.1 eV per atom too far below white tin, the metal (against the real difference in Mehl et al., arXiv:2010.07168). So a metal's formation energy can be about 0.1 eV too high for each Sn atom, as our fit to measured intermetallics also finds, with a wide scatter. That changes its energy above the hull only where elemental Sn is a competing phase.", "r²SCAN can give a metal moments that are too large, or that the real one lacks, and can choose the wrong order."], "structure": {"cell": {"a": 5.122, "c": 4.573}, "sites": [["Fe", "3f", 0.5, 0, 0], ["Sn", "2d", "1/3", "2/3", 0.5], ["Ge", "1a", 0, 0, 0]], "relaxed_in": "r²SCAN", "starting_structure": "a calculated one from the Open Quantum Materials Database"}, "values": {"sites": {"Sn": {"isomer_shift_mm_per_s": 1.79, "quadrupole_splitting_mm_per_s": 1.62, "Vzz_1e21_V_per_m2": -19.5, "asymmetry": 0, "Vzz_axis": "along c", "contact_hyperfine_field_T": null}}}, "ground_state": {"method": "r²SCAN", "program": "dft", "energy_above_hull_meV_per_atom": 117, "magnetic_order": "ferromagnetic"}, "notes_on_the_results": {"notes": ["At Sn the calculation gives a contact hyperfine field of +13.3 T, counted as positive along the crystal's net spin moment.", "By Löwdin's projections, Sn's valence shell holds 1.43 s and 2.89 p electrons, of which the p orbital along the axis of Vzz holds 1.16 electrons, and the two across it 0.87 each on average. These counts move charge from anions to cations, so they compare only between sites with like neighbours, and to about 0.03 electron. In our tests such counts followed large changes of a gradient, but not always those of about 10%. In a few test crystals an s electron was worth about +3.6 mm/s of shift, and a p electron −0.4."]}, "run_times": {"this_property": ["r²SCAN single point with electric field gradients (6 atoms, 4,608 k-points, spin-polarised): 45 s on 16 vCPUs (AMD EPYC).", "r²SCAN single point with electric field gradients (6 atoms, 2,058 k-points, spin-polarised): 1.7 min on 4 vCPUs (AMD EPYC).", "r²SCAN single point (6 atoms, 1,200 k-points, spin-polarised): 61 s on 4 vCPUs (AMD EPYC).", "Together these used 23 vCPU-minutes."]}}